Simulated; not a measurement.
{"formula": "ScSbO4", "space_group": "Cmmm", "property": "infrared spectrum", "method": {"name": "r²SCAN, from the harmonic vibrations at Γ and the Born charges", "program": "dft", "known_error": "In our tests of r²SCAN on 200 measured infrared and Raman lines of 41 crystals, half of the frequencies were within 1.6% and nine in ten within 7%, soft ones worst, but no intensity was compared with a measurement."}, "notes": ["By symmetry, the optical modes are 2Ag + 2B1g + B2g + B3g, seen in Raman spectra alone; and 3B1u + 3B2u + 3B3u, seen in infrared spectra alone.", "Only a few kinds of bond are examined in naming a mode's motion, so it may also stretch others.", "The lines are at their harmonic, transverse frequencies. Stability away from Γ wasn't calculated. Intensities are areas, averaged over directions and for a mole of the formula as it's written. A relative one has the largest as 100, and is null where symmetry forbids the line. Brackets give the direction of the field that is absorbed. Only the main shares of the kinetic energy are given.", "The values leave out spin–orbit coupling.", "The remaining notes are on the crystal's structure and ground state.", "The gap in r²SCAN is typically 20 to 30% too narrow, by our tests."], "values": {"infrared_active_lines": 9, "strongest_line_cm-1": 392, "its_intensity_km_per_mol": 2008, "total_intensity_km_per_mol": 5797, "highest_polar_longitudinal_frequency_cm-1": 837, "lines": [{"frequency_cm-1": 125, "symmetry": "B1g", "relative_intensity": null, "raman_active": true, "kinetic_energy": "O 100%"}, {"frequency_cm-1": 183, "symmetry": "B1u (∥ c)", "relative_intensity": 0, "raman_active": false, "kinetic_energy": "Sc 53%, Sb 34%"}, {"frequency_cm-1": 255, "symmetry": "B2u (∥ b)", "relative_intensity": 37, "raman_active": false, "kinetic_energy": "O 64%, Sc 35%"}, {"frequency_cm-1": 286, "symmetry": "B3u (∥ a)", "relative_intensity": 33, "raman_active": false, "kinetic_energy": "O 66%, Sc 33%"}, {"frequency_cm-1": 308, "symmetry": "B2u (∥ b)", "relative_intensity": 1, "raman_active": false, "kinetic_energy": "Sc 46%, Sb 32%, O 23%"}, {"frequency_cm-1": 392, "symmetry": "B1u (∥ c)", "relative_intensity": 100, "raman_active": false, "kinetic_energy": "O 67%, Sc 26%", "motion": "stretches Sc–O"}, {"frequency_cm-1": 397, "symmetry": "B3u (∥ a)", "relative_intensity": 2, "raman_active": false, "kinetic_energy": "Sc 43%, Sb 41%, O 16%"}, {"frequency_cm-1": 402, "symmetry": "B1g", "relative_intensity": null, "raman_active": true, "kinetic_energy": "O 100%"}, {"frequency_cm-1": 438, "symmetry": "B2g", "relative_intensity": null, "raman_active": true, "kinetic_energy": "O 100%", "motion": "stretches Sc–O"}, {"frequency_cm-1": 459, "symmetry": "B3g", "relative_intensity": null, "raman_active": true, "kinetic_energy": "O 100%", "motion": "stretches Sb–O"}, {"frequency_cm-1": 514, "symmetry": "B1u (∥ c)", "relative_intensity": 7, "raman_active": false, "kinetic_energy": "O 92%", "motion": "stretches Sb–O"}, {"frequency_cm-1": 541, "symmetry": "B2u (∥ b)", "relative_intensity": 40, "raman_active": false, "kinetic_energy": "O 86%", "motion": "stretches Sb–O and Sc–O"}, {"frequency_cm-1": 632, "symmetry": "Ag", "relative_intensity": null, "raman_active": true, "kinetic_energy": "O 100%", "motion": "stretches Sb–O and Sc–O"}, {"frequency_cm-1": 642, "symmetry": "B3u (∥ a)", "relative_intensity": 69, "raman_active": false, "kinetic_energy": "O 90%", "motion": "stretches Sb–O and Sc–O"}, {"frequency_cm-1": 772, "symmetry": "Ag", "relative_intensity": null, "raman_active": true, "kinetic_energy": "O 100%", "motion": "stretches Sb–O and Sc–O"}]}, "structure": {"cell": {"a": 6.598, "b": 6.88, "c": 3.136}, "sites": [["Sc", "2a", 0, 0, 0], ["Sb", "2c", 0.5, 0, 0.5], ["O", "4h", 0.205, 0, 0.5], ["O", "4i", 0, 0.3129, 0]], "relaxed_in": "r²SCAN", "starting_structure": "a calculated one, made by putting other elements into a structure from the Materials Project or the Crystallography Open Database and relaxing it with the learned potential PET-OMat"}, "ground_state": {"method": "r²SCAN", "program": "dft", "energy_above_hull_meV_per_atom": 0, "magnetic_order": "none"}, "notes_on_the_results": {"notes": ["The Born charges, as means over directions and each element's atoms, are 4.09 for Sc, 4.94 for Sb and −2.26 for O. A line's dipole needn't follow from the mean Born charges, since their principal values run from 3.89 to 5.61 for Sb and from −3.27 to −1.29 for O."]}, "run_times": {"this_property": ["r²SCAN DFPT Γ-point phonons, permittivity and Born charges with their ground state (6 atoms, 192 k-points, further k-points of its own for the field's response): 25 s on 16 vCPUs (Intel Xeon)."]}}